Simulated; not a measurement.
{"formula": "Sc2Ni3Rh", "space_group": "R-3m", "property": "relaxed structure and formation energy", "method": {"name": "r²SCAN", "program": "dft", "known_error": "On alloys and other crystals with few anions or none in our tests, it missed measured formation enthalpies by 0.05 eV per atom and volumes by 1.5% on average. Its competing phases and elements may have used any of our builds. Put on one zero, their energies agreed within 0.13 meV per atom in nine of ten, but about one magnetic run in fifty ended in another state."}, "notes": ["A learned potential took the relaxation's first steps, and DFT finished it. No distortion of lower symmetry was looked for, except any that an order of spins or orbitals brings, so the crystal may be unstable against one.", "The hull is built from a list of measured and predicted phases of these elements, in the same method. Most of those were relaxed by a learned potential and then loosely by DFT, which in a few left the potential's cell as it was.", "In our tests the cohesive energies of 22 transition metals missed by 0.4 eV per atom on average, and a compound carries its elements' errors in proportion.", "The states at the Fermi level are averaged over about 0.1 eV.", "The formation energy is relative to hcp Sc (ferromagnetic in r²SCAN, unlike the real metal; the moments lower that metal by about 40 meV per Sc atom), ferromagnetic fcc Ni and fcc Rh.", "Our list of phases has no other structure of this formula, so none was compared."], "structure": {"cell": {"a": 4.832, "c": 12.543}, "sites": [["Sc", "6c", 0, 0, 0.3781], ["Ni", "9d", 0.5, 0, 0.5], ["Rh", "3a", 0, 0, 0]], "relaxed_in": "r²SCAN", "before_relaxation": {"source": "a calculated one from the Alexandria database", "space_group": "R-3m", "cell": {"a": 4.879, "c": 12.665}, "sites": [["Sc", "6c", 0, 0, 0.3778], ["Ni", "9d", 0.5, 0, 0.5], ["Rh", "3a", 0, 0, 0]]}}, "values": {"formation_energy_eV_per_atom": -0.573, "energy_above_hull_meV_per_atom": 52, "cohesive_energy_eV_per_atom": 5.15, "band_gap_eV": 0.0, "states_at_fermi_level_per_eV_per_atom": 0.92, "unenhanced_sommerfeld_coefficient_mJ_per_K2_per_mol_of_atoms": 2.16, "density_g_per_cm3": 7.24, "volume_Å3_per_atom": 14.09, "magnetic_order": "none", "dimensions_of_bonding": 3, "is_polar": false, "nearest_neighbours_Å": {"Ni–Ni": 2.42, "Ni–Rh": 2.51, "Sc–Rh": 2.85}, "neighbours": {"Sc": "3 Rh at 2.85 Å, 9 Ni (6 at 2.86 and 3 at 3.00 Å) and 4 Sc (3 at 3.01 and 1 at 3.06 Å)", "Ni": "4 Ni at 2.42 Å, 2 Rh at 2.51 Å and 6 Sc (4 at 2.86 and 2 at 3.00 Å) [icosahedron]", "Rh": "6 Ni at 2.51 Å and 6 Sc at 2.85 Å [icosahedron]"}, "lowest_mixture_of_other_formulas": [{"formula": "ScNi3", "space_group": "R-3m", "share_of_atoms": 0.667, "formation_energy_eV_per_atom": -0.401, "structure_is_by_analogy": true}, {"formula": "ScRh", "space_group": "Pm-3m", "share_of_atoms": 0.333, "formation_energy_eV_per_atom": -1.075, "structure_is_from": "the Materials Project"}], "energy_above_that_mixture_meV_per_atom": 52}, "notes_on_the_results": {"notes": ["No lower state came from starting with parallel or opposed spins."]}, "run_times": {"relaxation_and_ground_state": ["The learned potential PET-OMat, first guess at the structure, which DFT may not use (6 atoms): 9 s on 4 vCPUs (AMD EPYC).", "r²SCAN single point, 15 runs: from 7 s (6 atoms, 432 k-points, light settings) to 30 s (6 atoms, 432 k-points, spin-polarised, light settings) on 4 vCPUs (AMD EPYC), summing to 4.0 min.", "r²SCAN single point, 3 runs (12 atoms, spin-polarised, light settings): from 15 s (256 k-points) to 21 s (216 k-points) on 16 vCPUs (AMD EPYC), summing to 54 s.", "r²SCAN relaxation (6 atoms, 448 k-points, 5 steps): 14 s on 4 vCPUs (AMD EPYC).", "r²SCAN single point with band energies (6 atoms, 8×8×8 k-mesh, bands at 288 k-points): 15 s on 4 vCPUs (AMD EPYC).", "Together these used 33 vCPU-minutes."]}}